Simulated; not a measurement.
{"formula": "NbP4O12", "space_group": "C2/c", "property": "refractive index and optical absorption", "method": {"name": "r²SCAN by independent particles, moved to HSE06's gap, without excitons, local fields, phonons or spin–orbit coupling", "program": "dft", "known_error": "We have no test on magnets, and in our tests on 54 other crystals with direct gaps over 1.2 eV, it missed the refractive index measured below the gap by 3% on average."}, "notes": ["The onsets share the error of HSE06's gap. In our one test on a magnet of a 4d or 5d metal HSE06's gap was about 2 eV wider than the measured one, and in 44 magnetic insulators of 3d metals it missed by 0.7 eV on average.", "Coordinates of k are in the reciprocal axes of the conventional cell.", "The remaining notes are on the crystal's structure and ground state.", "r²SCAN can choose the wrong magnetic order, or give one to a crystal that really has none."], "caution": "Some of these results are doubtful; see the notes after them.", "values": {"refractive_index_at_long_wavelengths": 1.66, "electronic_permittivity": 2.76, "refractive_index_at_589_nm": 1.69, "refractive_index_at_589_nm_by_polarisation": {"along b": 1.66, "at 46° from c": 1.67, "at 14° from a": 1.75}, "birefringence_at_long_wavelengths": 0.07, "birefringence_at_589_nm": 0.088, "abbe_number": null, "onset_of_direct_absorption_at_1_per_μm_eV": 2.44, "onset_above_band_gap_eV": 0.07, "onset_of_direct_absorption_at_10_per_μm_eV": 5.48, "direct_absorption_at_589_nm_per_μm": 0, "efficiency_of_an_ideal_solar_cell_0.5_μm_thick_by_direct_absorption_percent": 4.1}, "structure": {"cell": {"a": 12.142, "b": 8.369, "c": 10.355, "beta": 121.42}, "sites": [["Nb", "4e", 0, 0.0547, 0.25], ["P", "8f", -0.0004, 0.2638, 0.9729], ["P", "8f", 0.2009, 0.4844, 0.1871], ["O", "8f", 0.0249, 0.2327, 0.4017], ["O", "8f", 0.0281, 0.1245, 0.9058], ["O", "8f", 0.1177, 0.3847, 0.0329], ["O", "8f", 0.1133, 0.3615, 0.6603], ["O", "8f", 0.1856, 0.0431, 0.3251], ["O", "8f", 0.2293, 0.4024, 0.3247]], "relaxed_in": "r²SCAN", "starting_structure": "a calculated one from the Alexandria database"}, "ground_state": {"method": "r²SCAN", "program": "dft", "energy_above_hull_meV_per_atom": 16, "magnetic_order": "antiferromagnetic", "kind_of_order_is_decided_in_this_method": false}, "notes_on_the_results": {"notes": ["Every transition is moved up by 1.41 eV, which makes the least direct gap 2.39 eV, as in HSE06. That is also its band gap, to within 0.02 eV.", "The transition across r²SCAN's least direct gap, at the zone-boundary point k = (1, 0, 0), is forbidden or nearly so: its Kane energy 2|p|²/m is under 0.01 eV. No transition at that point up to 3.0 eV higher has a mean Kane energy of 1 eV.", "Some polarisation reaches 1 per μm at 2.42 eV, but from 3.64 to 5.12 eV none does, and only at 5.45 eV do they all. The first polarisation lies at 3° from a and the last along b, 90° apart. In between, the strongest absorption falls back to 0.00 per μm, at 2.66 eV.", "Up to 9 eV, the mean ε₂, smoothed, has 5 peaks, of which the lowest in energy and the most prominent are 0.14 at 2.9 eV, 1.2 at 5.6 eV, 1.0 at 6.1 eV and 2.0 at 7.6 eV.", "The mean index doesn't rise from 656 nm to 486, where it is 1.68 and 1.64, so it has no Abbe number.", "Sunlight (AM1.5G) offers 7.9 mA/cm² above the band gap of 2.37 eV, of which a film 500 nm thick on a mirror, with no reflection at its front, absorbs 2.2. With only the radiative loss of a perfect absorber with that gap, a film's efficiency would be 4.1%. That is as uncertain as the absorption near the edge.", "The shift exceeds the gap that it corrects, so the strength of the absorption near the edge is uncertain. Where that absorption is strong, the index is uncertain too, even at long wavelengths. In a magnet one shift for all transitions is crude, and those within an ion's own shell, which colour many such crystals, are missing.", "A weaker band lies below the main absorption, and the onset at 1 per μm may be either's.", "The remaining notes are on the crystal's structure and ground state.", "Learned potentials relaxed some other structures of this formula and put them higher, and DFT didn't calculate them, so one may still be lower.", "The magnetic order is undecided, since the lowest states are too close to rank with confidence.", "The gap depends on the order: in r²SCAN and on the same k-points, another state, with a net moment of 1.0 μB per formula unit, has a gap that is 0.20 eV narrower.", "Without a U, the gap in r²SCAN of a compound with moments on an open d shell can be several times too narrow."]}, "run_times": {"this_property": ["HSE06 single point with band energies (34 atoms, 18 k-points, bands at 4 k-points, spin-polarised): 2.1 min on 16 vCPUs (AMD EPYC).", "r²SCAN single point with independent-particle optics, 2 runs (34 atoms, 100 k-points, spin-polarised): 1.8 min (1 k-point for the optics, 53 empty bands) and 22 min (108 empty bands) on 16 vCPUs (AMD EPYC).", "Together these used 6.9 vCPU-hours."]}}